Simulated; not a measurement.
{"formula": "Ag2PdO2", "space_group": "Immm", "property": "the gap and the moments in HISS, a hybrid with two range separations", "method": {"name": "a middle-range hybrid, starting from the crystal as relaxed in r²SCAN", "program": "dft", "run_in": "HISS", "in_general": "HISS has exact exchange only at middle range (Lucero et al., 2012). Spin–orbit coupling and zero-point motion are left out. Allowing for those, in our tests it usually beat HSE06 in main-group semiconductors above 1.5 eV (tetrahedral ones mostly within 0.3), copper and silver halides, and wide-gap ionic crystals, though there it stays too narrow. Narrower gaps were too wide, and transition-metal oxides' by up to 3 eV. The DFT code gives the levels and the moments, and our own scripts find the band edges among them.", "caveats": ["The authors of HISS fitted its three parameters partly to the band gaps of a small set of solids, and this crystal may have been among them."]}, "notes": ["The DFT code calculated the crystal as relaxed in r²SCAN, with no atom moved, in HISS, which has exact exchange only at middle range, on PBE: at most 36%, where two electrons are 0.8 Å apart, and none where they meet or are far apart."], "values": {"band_gap_by_HISS_in_eV": 1.75, "excess_of_the_least_direct_gap_over_the_band_gap_by_HISS_in_eV": 1.27}, "structure": {"cell": {"a": 3.01, "b": 4.554, "c": 9.938}, "sites": [["Ag", "4i", 0, 0, 0.3576], ["Pd", "2a", 0, 0, 0], ["O", "4j", 0.5, 0, 0.1392]], "relaxed_in": "r²SCAN", "starting_structure": "a measured one from the Crystallography Open Database"}, "notes_on_the_results": {"notes": ["Band gap (HISS): 1.75 eV, indirect, from the zone-boundary point k = (0.5, 0.5, 0.5) to Γ. The least direct gap is 3.02 eV, at Γ. r²SCAN's own gap is 0.26 eV, and its least direct gap is 1.13 eV. Here k is in the reciprocal axes of the conventional cell."]}, "run_times": {"this_calculation": ["HISS single point with band energies (5 atoms, 243 k-points, bands at 7 k-points): 42 s on 16 vCPUs (AMD EPYC)."]}}